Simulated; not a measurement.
{"material": "amorphous Ta₀.₇Y₀.₃O₂.₂ on Ge", "family": "amorphous insulators on silicon, germanium and other cubic channels", "design": {"channel": "Ge", "host": "Ta", "guest": "Y", "share": 0.3, "nitrogen": 0}, "what": "one periodic stack of amorphous Ta₀.₇Y₀.₃O₂.₂ and Ge(001), with two interfaces", "formula": "Ta28Y12Ge88O104", "method": "A stack is periodic, with two abrupt interfaces on Ge(001), and has no native oxide, interlayer, hydrogen or fixed charge. The insulator has just enough extra anions to take the electrons of the faces' cut bonds. The insulator was melted and quenched between the faces by the learned potential PET-MAD, with every mass set to 25 u, under restraints that keep the channel whole, its back bonds free of anions, the anions apart and the film unpolarised. Then r²SCAN relaxed it for up to about eight steps at one k-point, with the channel's inner planes held, and lined up the two sides by the potentials at their atoms. The insulator's edges are medians over 6 cells of the glass alone, which PET-MAD quenched and r²SCAN relaxed. They are from PBE0 with 1/ε∞ of exact exchange, in one snapshot of PET-MAD's zero-point and 300 K vibrations. The channel's edges are HSE06's at r²SCAN's lattice, with the valence edge raised as spin–orbit coupling raises r²SCAN's. The code is our DFT code, but for the channel's lattice and spin–orbit shift and the glass's ε∞, which are VASP's.", "check_against_measurements": {"summary": "This method failed its check, against internal photoemission from one group on 12 channels and photoemission from seven groups on silicon. Between channels, a change in the insulator's conduction edge over the channel's valence edge was 0.68 eV off (root mean square), where 0.5 was allowed and predicting no change gives 0.70. A change of insulator was 0.69 eV off for electrons, against 0.64, and 0.87 for holes, against 0.92. Without silica, both were about twice as far off as predicting no change. Against internal photoemission, the conduction edges of insulators other than silica lay 0.5 eV too low on silicon, on average, and 0.5 eV too high on germanium. Barriers for holes were 0.7 eV too high on average, and Al₂O₃'s and HfO₂'s on silicon 0.9 to 2.3 eV too high. Nine of the alloy channels weren't compared, SiGe among them. The channel's gap, which the barrier for electrons subtracts, is unchecked, as are the density, the permittivity and the bonds.", "properties": {}}, "caveats": ["The potential feels no long-range field, and it sets where the ions near the interface end up, and so the interface's dipole. Melting eight pairs again in r²SCAN moved their mean barriers by up to 0.7 eV, and the standard errors leave that out.", "A stack has a gap if r²SCAN gives it over 0.3 eV at its one k-point. The others are averaged in, and the mean is unsound if they are the majority.", "By our own rule, a cell is partly crystallised if its cations' strongest Bragg peak is over half a perfect crystal's. Glassy ones have 0.15 to 0.4 of it, and some lie between.", "The hybrid's gaps of these glasses can miss those of real films by about 2 eV either way. Silica's is 9.9 eV against a measured 8.9 (Afanas'ev and Stesmans, 2000)."], "this_stack": {"electron_barrier_ev": 1.669, "hole_barrier_ev": 3.566, "r2scan_gap_at_one_k_point_ev": 0.71}, "mean_of_all_stacks": {"electron_barrier_ev": 1.886, "hole_barrier_ev": 3.35, "percent_with_a_gap": 100.0}, "partly_crystallised": false, "strongest_bragg_peak_of_the_cations": 0.218, "mean_atom_of_the_channel_faces": {"bonds_to_insulator_anions": 2.188, "bonds_to_insulator_cations": 0.0, "bonds_along_the_face": 0.0, "share_with_under_four_bonds": 0.0}, "largest_force_left_ev_angstrom": 0.133, "quench_ps": 14.1, "structure_from_learned_potential": {"lattice_angstrom": [[11.361, 0.0, 0.0], [0.0, 11.361, 0.0], [0.0, 0.0, 33.698]], "sites_fractional": [["Ge", 0.0078, 0.0073, 0.4269], ["Ge", 0.2187, 0.2385, 0.4275], ["Ge", 0.9445, 0.4682, 0.4257], ["Ge", 0.2372, 0.7242, 0.4304], ["Ge", 0.5399, 0.0546, 0.4272], ["Ge", 0.7473, 0.2563, 0.4127], ["Ge", 0.5129, 0.5194, 0.4138], ["Ge", 0.7105, 0.7243, 0.415], ["Ge", 0.1107, 0.378, 0.3838], ["Ge", 0.3728, 0.1329, 0.3851], ["Ge", 0.1229, 0.8657, 0.385], ["Ge", 0.3684, 0.6347, 0.3768], ["Ge", 0.622, 0.38, 0.3735], ["Ge", 0.8782, 0.1192, 0.3795], ["Ge", 0.614, 0.887, 0.3807], ["Ge", 0.8633, 0.6173, 0.3788], ["Ge", 0.0002, 0.2493, 0.3382], ["Ge", 0.2505, 0.9967, 0.3416], ["Ge", 0.9973, 0.7476, 0.3399], ["Ge", 0.2456, 0.4977, 0.3391], ["Ge", 0.4932, 0.2486, 0.3375], ["Ge", 0.75, 0.9976, 0.3381], ["Ge", 0.4976, 0.7558, 0.3366], ["Ge", 0.7495, 0.499, 0.334], ["Ge", 0.125, 0.125, 0.295], ["Ge", 0.375, 0.375, 0.295], ["Ge", 0.125, 0.625, 0.295], ["Ge", 0.375, 0.875, 0.295], ["Ge", 0.625, 0.125, 0.295], ["Ge", 0.875, 0.375, 0.295], ["Ge", 0.625, 0.625, 0.295], ["Ge", 0.875, 0.875, 0.295], ["Ge", 0.0, 0.0, 0.2528], ["Ge", 0.25, 0.25, 0.2528], ["Ge", 0.0, 0.5, 0.2528], ["Ge", 0.25, 0.75, 0.2528], ["Ge", 0.5, 0.0, 0.2528], ["Ge", 0.75, 0.25, 0.2528], ["Ge", 0.5, 0.5, 0.2528], ["Ge", 0.75, 0.75, 0.2528], ["Ge", 0.125, 0.375, 0.2107], ["Ge", 0.375, 0.125, 0.2107], ["Ge", 0.125, 0.875, 0.2107], ["Ge", 0.375, 0.625, 0.2107], ["Ge", 0.625, 0.375, 0.2107], ["Ge", 0.875, 0.125, 0.2107], ["Ge", 0.625, 0.875, 0.2107], ["Ge", 0.875, 0.625, 0.2107], ["Ge", 0.0, 0.25, 0.1686], ["Ge", 0.25, 0.0, 0.1686], ["Ge", 0.0, 0.75, 0.1686], ["Ge", 0.25, 0.5, 0.1686], ["Ge", 0.5, 0.25, 0.1686], ["Ge", 0.75, 0.0, 0.1686], ["Ge", 0.5, 0.75, 0.1686], ["Ge", 0.75, 0.5, 0.1686], ["Ge", 0.125, 0.125, 0.1264], ["Ge", 0.375, 0.375, 0.1264], ["Ge", 0.125, 0.625, 0.1264], ["Ge", 0.375, 0.875, 0.1264], ["Ge", 0.625, 0.125, 0.1264], ["Ge", 0.875, 0.375, 0.1264], ["Ge", 0.625, 0.625, 0.1264], ["Ge", 0.875, 0.875, 0.1264], ["Ge", 0.0061, 0.0027, 0.0791], ["Ge", 0.2558, 0.2423, 0.0848], ["Ge", 0.009, 0.4931, 0.0825], ["Ge", 0.247, 0.7538, 0.0828], ["Ge", 0.5043, 0.9975, 0.0853], ["Ge", 0.758, 0.2438, 0.083], ["Ge", 0.5027, 0.5043, 0.0845], ["Ge", 0.7552, 0.7414, 0.0848], ["Ge", 0.1142, 0.3415, 0.0416], ["Ge", 0.3761, 0.1102, 0.0419], ["Ge", 0.1404, 0.8836, 0.035], ["Ge", 0.3649, 0.6195, 0.0427], ["Ge", 0.6399, 0.3825, 0.046], ["Ge", 0.8746, 0.1205, 0.0333], ["Ge", 0.6243, 0.8627, 0.0459], ["Ge", 0.8868, 0.6279, 0.041], ["Ge", 0.965, 0.2546, 0.979], ["Ge", 0.2836, 0.9809, 0.9809], ["Ge", 0.9909, 0.7698, 0.9976], ["Ge", 0.2674, 0.4563, 0.0074], ["Ge", 0.4975, 0.2669, 0.0098], ["Ge", 0.7623, 0.955, 0.9993], ["Ge", 0.4803, 0.7595, 0.0021], ["Ge", 0.786, 0.4788, 0.0001], ["O", 0.8006, 0.175, 0.8234], ["O", 0.3309, 0.2371, 0.7304], ["O", 0.4029, 0.3851, 0.9958], ["Ta", 0.7371, 0.0259, 0.8016], ["Ta", 0.6412, 0.7582, 0.7389], ["O", 0.4158, 0.531, 0.5213], ["O", 0.8984, 0.1796, 0.5164], ["O", 0.8508, 0.9589, 0.5537], ["O", 0.2242, 0.7055, 0.7286], ["Y", 0.4496, 0.5008, 0.7846], ["O", 0.2513, 0.3043, 0.4746], ["O", 0.6041, 0.4552, 0.6003], ["O", 0.402, 0.4773, 0.6521], ["O", 0.9908, 0.3145, 0.8507], ["O", 0.0963, 0.1413, 0.7268], ["O", 0.9763, 0.541, 0.4708], ["O", 0.7196, 0.0994, 0.5885], ["Ta", 0.5658, 0.8674, 0.9263], ["Ta", 0.3468, 0.7262, 0.858], ["O", 0.7912, 0.6333, 0.866], ["Y", 0.6265, 0.286, 0.8342], ["Y", 0.4015, 0.2819, 0.67], ["O", 0.0184, 0.6861, 0.7665], ["O", 0.7293, 0.4753, 0.9495], ["O", 0.0927, 0.1294, 0.5736], ["O", 0.4298, 0.8142, 0.537], ["Ta", 0.0619, 0.6368, 0.508], ["O", 0.316, 0.5508, 0.8902], ["O", 0.172, 0.5099, 0.5165], ["Ta", 0.8912, 0.579, 0.7394], ["Y", 0.1299, 0.9378, 0.8761], ["Y", 0.9095, 0.4962, 0.8443], ["O", 0.5509, 0.3933, 0.9099], ["O", 0.6083, 0.2382, 0.9706], ["O", 0.3336, 0.6481, 0.8104], ["Y", 0.6308, 0.5813, 0.8973], ["O", 0.2402, 0.9848, 0.511], ["O", 0.5407, 0.1704, 0.7015], ["O", 0.2144, 0.5089, 0.9608], ["O", 0.3623, 0.0686, 0.7943], ["O", 0.0872, 0.7315, 0.6506], ["O", 0.1131, 0.9953, 0.6509], ["O", 0.2535, 0.5696, 0.4454], ["Y", 0.9358, 0.0766, 0.704], ["O", 0.6556, 0.9658, 0.9591], ["Ta", 0.8029, 0.8444, 0.5063], ["O", 0.866, 0.2547, 0.9333], ["Y", 0.9043, 0.3828, 0.6624], ["O", 0.4799, 0.0176, 0.4748], ["O", 0.5526, 0.8726, 0.7045], ["O", 0.5823, 0.6638, 0.6864], ["O", 0.5948, 0.3955, 0.6866], ["Ta", 0.7608, 0.1151, 0.5313], ["O", 0.9718, 0.8243, 0.8853], ["O", 0.1442, 0.7416, 0.4769], ["Ta", 0.991, 0.6827, 0.6115], ["Y", 0.5298, 0.6584, 0.5489], ["O", 0.5971, 0.3531, 0.7708], ["O", 0.5745, 0.6468, 0.7692], ["O", 0.3679, 0.839, 0.65], ["Y", 0.4981, 0.0265, 0.7448], ["O", 0.8599, 0.7891, 0.8094], ["O", 0.3524, 0.8115, 0.4522], ["O", 0.8739, 0.8607, 0.9783], ["O", 0.2073, 0.3229, 0.8814], ["O", 0.9458, 0.5326, 0.6234], ["O", 0.8427, 0.5001, 0.783], ["O", 0.1662, 0.2061, 0.7996], ["O", 0.9241, 0.736, 0.5173], ["Ta", 0.1568, 0.3421, 0.8279], ["Ta", 0.3849, 0.3941, 0.8795], ["O", 0.1129, 0.1263, 0.4449], ["O", 0.9216, 0.4009, 0.9916], ["O", 0.7767, 0.307, 0.6242], ["O", 0.6457, 0.1653, 0.4406], ["O", 0.3194, 0.3938, 0.8235], ["Ta", 0.9859, 0.8541, 0.7747], ["O", 0.0591, 0.6985, 0.9561], ["O", 0.9838, 0.0866, 0.8799], ["Ta", 0.1544, 0.608, 0.9213], ["O", 0.7151, 0.9978, 0.496], ["O", 0.8703, 0.9913, 0.7679], ["O", 0.6214, 0.8949, 0.6207], ["O", 0.2094, 0.7495, 0.8923], ["O", 0.8019, 0.7298, 0.7325], ["O", 0.2579, 0.2167, 0.6378], ["O", 0.3061, 0.9928, 0.7244], ["Ta", 0.3098, 0.4667, 0.4851], ["O", 0.1811, 0.0001, 0.9393], ["O", 0.6988, 0.7983, 0.9038], ["O", 0.0412, 0.5091, 0.7198], ["Ta", 0.6849, 0.3109, 0.9282], ["Y", 0.1963, 0.8553, 0.6871], ["Ta", 0.373, 0.9079, 0.4966], ["Ta", 0.6553, 0.2698, 0.725], ["O", 0.4982, 0.9778, 0.892], ["O", 0.3365, 0.8878, 0.8462], ["O", 0.4943, 0.7262, 0.8828], ["O", 0.8091, 0.5114, 0.6988], ["O", 0.4079, 0.8745, 0.9685], ["O", 0.9983, 0.216, 0.655], ["O", 0.5594, 0.7141, 0.9585], ["O", 0.3469, 0.1181, 0.9621], ["O", 0.4492, 0.2295, 0.8576], ["Ta", 0.1665, 0.5741, 0.7523], ["O", 0.612, 0.6219, 0.4386], ["O", 0.7851, 0.7984, 0.453], ["O", 0.574, 0.0726, 0.8214], ["O", 0.6605, 0.2516, 0.5379], ["O", 0.8564, 0.7878, 0.609], ["O", 0.7677, 0.3843, 0.8709], ["Ta", 0.8811, 0.206, 0.8748], ["O", 0.1007, 0.2395, 0.9517], ["O", 0.5193, 0.4717, 0.8461], ["O", 0.8414, 0.3557, 0.4403], ["O", 0.0928, 0.9112, 0.8096], ["O", 0.1, 0.4833, 0.8036], ["Ta", 0.1192, 0.14, 0.6273], ["Ta", 0.5521, 0.5196, 0.6503], ["Ta", 0.7797, 0.9408, 0.6081], ["O", 0.518, 0.2302, 0.6204], ["O", 0.6394, 0.8923, 0.7739], ["Ta", 0.4188, 0.0624, 0.8476], ["O", 0.082, 0.6702, 0.5652], ["O", 0.359, 0.3016, 0.9268], ["O", 0.0495, 0.5365, 0.8897], ["O", 0.8125, 0.253, 0.7094], ["Ta", 0.2376, 0.1257, 0.7518], ["O", 0.2957, 0.4797, 0.746], ["Ta", 0.5198, 0.8009, 0.6518], ["Y", 0.0719, 0.0886, 0.5124], ["O", 0.6842, 0.7621, 0.5302], ["O", 0.4429, 0.4309, 0.4491], ["Ta", 0.6456, 0.2844, 0.5943], ["O", 0.5254, 0.6684, 0.6149], ["Ta", 0.8288, 0.8012, 0.8641], ["O", 0.2662, 0.0965, 0.8756], ["O", 0.6991, 0.1854, 0.8914], ["O", 0.7667, 0.9571, 0.8513], ["Ta", 0.2379, 0.1853, 0.9246], ["O", 0.032, 0.9007, 0.7235], ["O", 0.6736, 0.1274, 0.7579], ["O", 0.8423, 0.9968, 0.6531], ["O", 0.9643, 0.9644, 0.475]]}, "structure_after_r2scan": {"lattice_angstrom": [[11.361, 0.0, 0.0], [0.0, 11.361, 0.0], [0.0, 0.0, 33.698]], "sites_fractional": [["Ge", 0.0104, 0.0112, 0.4257], ["Ge", 0.2223, 0.2394, 0.4262], ["Ge", 0.9435, 0.4671, 0.4247], ["Ge", 0.2402, 0.7215, 0.4287], ["Ge", 0.5422, 0.0544, 0.425], ["Ge", 0.7488, 0.2566, 0.4109], ["Ge", 0.5147, 0.5197, 0.413], ["Ge", 0.7104, 0.7246, 0.4148], ["Ge", 0.1125, 0.3789, 0.3841], ["Ge", 0.3746, 0.133, 0.385], ["Ge", 0.123, 0.8653, 0.3859], ["Ge", 0.3697, 0.6345, 0.3764], ["Ge", 0.623, 0.3813, 0.373], ["Ge", 0.8793, 0.1197, 0.3787], ["Ge", 0.6163, 0.8865, 0.3804], ["Ge", 0.8637, 0.6186, 0.379], ["Ge", 0.0017, 0.2505, 0.3377], ["Ge", 0.2507, 0.996, 0.3414], ["Ge", 0.9983, 0.7485, 0.3393], ["Ge", 0.2465, 0.4985, 0.3383], ["Ge", 0.4941, 0.2491, 0.3369], ["Ge", 0.7506, 0.9977, 0.3371], ["Ge", 0.4985, 0.756, 0.3361], ["Ge", 0.7505, 0.5002, 0.3334], ["Ge", 0.125, 0.125, 0.295], ["Ge", 0.375, 0.375, 0.295], ["Ge", 0.125, 0.625, 0.295], ["Ge", 0.375, 0.875, 0.295], ["Ge", 0.625, 0.125, 0.295], ["Ge", 0.875, 0.375, 0.295], ["Ge", 0.625, 0.625, 0.295], ["Ge", 0.875, 0.875, 0.295], ["Ge", 0.0, 0.0, 0.2528], ["Ge", 0.25, 0.25, 0.2528], ["Ge", 0.0, 0.5, 0.2528], ["Ge", 0.25, 0.75, 0.2528], ["Ge", 0.5, 0.0, 0.2528], ["Ge", 0.75, 0.25, 0.2528], ["Ge", 0.5, 0.5, 0.2528], ["Ge", 0.75, 0.75, 0.2528], ["Ge", 0.125, 0.375, 0.2107], ["Ge", 0.375, 0.125, 0.2107], ["Ge", 0.125, 0.875, 0.2107], ["Ge", 0.375, 0.625, 0.2107], ["Ge", 0.625, 0.375, 0.2107], ["Ge", 0.875, 0.125, 0.2107], ["Ge", 0.625, 0.875, 0.2107], ["Ge", 0.875, 0.625, 0.2107], ["Ge", 0.0, 0.25, 0.1686], ["Ge", 0.25, 0.0, 0.1686], ["Ge", 0.0, 0.75, 0.1686], ["Ge", 0.25, 0.5, 0.1686], ["Ge", 0.5, 0.25, 0.1686], ["Ge", 0.75, 0.0, 0.1686], ["Ge", 0.5, 0.75, 0.1686], ["Ge", 0.75, 0.5, 0.1686], ["Ge", 0.125, 0.125, 0.1264], ["Ge", 0.375, 0.375, 0.1264], ["Ge", 0.125, 0.625, 0.1264], ["Ge", 0.375, 0.875, 0.1264], ["Ge", 0.625, 0.125, 0.1264], ["Ge", 0.875, 0.375, 0.1264], ["Ge", 0.625, 0.625, 0.1264], ["Ge", 0.875, 0.875, 0.1264], ["Ge", 0.0043, 0.0033, 0.0798], ["Ge", 0.2505, 0.2466, 0.0847], ["Ge", 0.007, 0.493, 0.0823], ["Ge", 0.2434, 0.7558, 0.0841], ["Ge", 0.5013, 0.9994, 0.0852], ["Ge", 0.7554, 0.2457, 0.0836], ["Ge", 0.5009, 0.5056, 0.0848], ["Ge", 0.7539, 0.7421, 0.085], ["Ge", 0.107, 0.3409, 0.04], ["Ge", 0.3711, 0.1149, 0.0427], ["Ge", 0.1351, 0.8829, 0.036], ["Ge", 0.3575, 0.6189, 0.044], ["Ge", 0.633, 0.3795, 0.0463], ["Ge", 0.8728, 0.1238, 0.0338], ["Ge", 0.6201, 0.8619, 0.0459], ["Ge", 0.8807, 0.6245, 0.0405], ["Ge", 0.9513, 0.2559, 0.9784], ["Ge", 0.2735, 0.9936, 0.9861], ["Ge", 0.9865, 0.7694, 0.9991], ["Ge", 0.2602, 0.4583, 0.0078], ["Ge", 0.4862, 0.2702, 0.0104], ["Ge", 0.7608, 0.9573, 0.002], ["Ge", 0.4701, 0.7602, 0.0047], ["Ge", 0.7761, 0.4754, 0.0006], ["O", 0.7775, 0.1615, 0.8248], ["O", 0.3336, 0.2404, 0.7316], ["O", 0.3959, 0.3898, 0.9952], ["Ta", 0.7141, 0.0148, 0.8015], ["Ta", 0.6121, 0.7451, 0.7391], ["O", 0.4173, 0.5306, 0.5206], ["O", 0.9145, 0.1807, 0.5223], ["O", 0.8455, 0.9587, 0.5569], ["O", 0.2051, 0.7024, 0.7275], ["Y", 0.4272, 0.4702, 0.7783], ["O", 0.2549, 0.3013, 0.4743], ["O", 0.6007, 0.451, 0.6], ["O", 0.3905, 0.4646, 0.6483], ["O", 0.9659, 0.304, 0.8522], ["O", 0.0931, 0.1596, 0.7173], ["O", 0.9691, 0.54, 0.4708], ["O", 0.7182, 0.101, 0.5912], ["Ta", 0.5489, 0.8901, 0.933], ["Ta", 0.3201, 0.7124, 0.8501], ["O", 0.7641, 0.626, 0.8734], ["Y", 0.6024, 0.2724, 0.8333], ["Y", 0.3966, 0.2721, 0.6677], ["O", 0.0003, 0.6867, 0.768], ["O", 0.7091, 0.4734, 0.9512], ["O", 0.1006, 0.0997, 0.5744], ["O", 0.4349, 0.8133, 0.5358], ["Ta", 0.0588, 0.6321, 0.5066], ["O", 0.2856, 0.5361, 0.885], ["O", 0.1745, 0.5112, 0.5143], ["Ta", 0.8713, 0.5687, 0.7445], ["Y", 0.0919, 0.9302, 0.8868], ["Y", 0.8872, 0.4906, 0.8499], ["O", 0.5301, 0.4003, 0.9077], ["O", 0.586, 0.2399, 0.9692], ["O", 0.2734, 0.631, 0.8036], ["Y", 0.6013, 0.5966, 0.9066], ["O", 0.248, 0.985, 0.5083], ["O", 0.5357, 0.1588, 0.6988], ["O", 0.209, 0.5144, 0.9612], ["O", 0.3348, 0.0686, 0.7928], ["O", 0.0789, 0.7349, 0.6483], ["O", 0.0793, 0.99, 0.6564], ["O", 0.259, 0.5648, 0.4438], ["Y", 0.9345, 0.0649, 0.7038], ["O", 0.6578, 0.9804, 0.96], ["Ta", 0.8054, 0.8488, 0.5061], ["O", 0.8444, 0.2501, 0.9348], ["Y", 0.9016, 0.3769, 0.6684], ["O", 0.49, 0.0122, 0.4731], ["O", 0.5317, 0.8638, 0.7042], ["O", 0.5643, 0.657, 0.685], ["O", 0.5777, 0.3878, 0.6864], ["Ta", 0.7743, 0.1164, 0.5342], ["O", 0.9344, 0.8194, 0.8932], ["O", 0.145, 0.7338, 0.4753], ["Ta", 0.976, 0.6762, 0.6128], ["Y", 0.532, 0.6572, 0.5473], ["O", 0.5829, 0.3394, 0.7683], ["O", 0.531, 0.6371, 0.7672], ["O", 0.3513, 0.8338, 0.6493], ["Y", 0.4814, 0.0222, 0.7443], ["O", 0.8466, 0.7744, 0.8145], ["O", 0.3551, 0.8074, 0.4518], ["O", 0.8679, 0.8605, 0.9804], ["O", 0.187, 0.3, 0.8774], ["O", 0.9259, 0.5349, 0.632], ["O", 0.8211, 0.499, 0.7896], ["O", 0.1315, 0.198, 0.7935], ["O", 0.9341, 0.7512, 0.5157], ["Ta", 0.125, 0.3285, 0.8255], ["Ta", 0.3588, 0.3821, 0.8743], ["O", 0.1163, 0.1285, 0.4432], ["O", 0.9125, 0.4045, 0.9893], ["O", 0.7634, 0.3084, 0.6313], ["O", 0.6446, 0.1673, 0.4382], ["O", 0.2874, 0.3785, 0.8189], ["Ta", 0.9733, 0.8499, 0.7807], ["O", 0.0587, 0.7077, 0.9563], ["O", 0.9562, 0.0777, 0.8841], ["Ta", 0.1431, 0.6058, 0.9211], ["O", 0.7285, 0.0082, 0.4959], ["O", 0.8517, 0.976, 0.7705], ["O", 0.6079, 0.891, 0.6209], ["O", 0.1984, 0.7463, 0.8899], ["O", 0.7729, 0.713, 0.7352], ["O", 0.252, 0.191, 0.6404], ["O", 0.2921, 0.998, 0.7213], ["Ta", 0.3134, 0.4641, 0.4839], ["O", 0.1636, 0.9996, 0.9454], ["O", 0.6559, 0.7995, 0.9032], ["O", 0.0212, 0.5047, 0.7259], ["Ta", 0.6599, 0.3144, 0.927], ["Y", 0.1832, 0.8519, 0.6879], ["Ta", 0.3802, 0.9062, 0.4948], ["Ta", 0.6472, 0.2604, 0.7228], ["O", 0.4725, 0.9754, 0.8949], ["O", 0.3407, 0.8724, 0.8384], ["O", 0.4669, 0.681, 0.8685], ["O", 0.7893, 0.486, 0.707], ["O", 0.4035, 0.8861, 0.9744], ["O", 0.9861, 0.2149, 0.6478], ["O", 0.5326, 0.7203, 0.9569], ["O", 0.337, 0.1201, 0.9599], ["O", 0.4235, 0.214, 0.8574], ["Ta", 0.1567, 0.5776, 0.7569], ["O", 0.6126, 0.6222, 0.4383], ["O", 0.7804, 0.7989, 0.454], ["O", 0.5477, 0.0576, 0.8203], ["O", 0.676, 0.2554, 0.54], ["O", 0.8442, 0.7841, 0.6104], ["O", 0.7492, 0.3695, 0.8716], ["Ta", 0.8534, 0.198, 0.8767], ["O", 0.0841, 0.235, 0.9501], ["O", 0.4887, 0.4354, 0.8385], ["O", 0.8417, 0.3545, 0.4397], ["O", 0.0719, 0.8961, 0.8198], ["O", 0.0713, 0.4747, 0.8062], ["Ta", 0.1091, 0.1261, 0.6279], ["Ta", 0.5394, 0.5121, 0.6484], ["Ta", 0.7674, 0.9371, 0.61], ["O", 0.5097, 0.2266, 0.6172], ["O", 0.6182, 0.8818, 0.7735], ["Ta", 0.3918, 0.0472, 0.8456], ["O", 0.0566, 0.6434, 0.5658], ["O", 0.3347, 0.305, 0.9251], ["O", 0.0272, 0.5329, 0.8946], ["O", 0.8069, 0.235, 0.7114], ["Ta", 0.2248, 0.1332, 0.7475], ["O", 0.2693, 0.4734, 0.7414], ["Ta", 0.5034, 0.7953, 0.6506], ["Y", 0.0839, 0.0889, 0.5108], ["O", 0.6896, 0.7648, 0.5315], ["O", 0.4473, 0.4293, 0.4485], ["Ta", 0.6466, 0.2784, 0.596], ["O", 0.5124, 0.6625, 0.6138], ["Ta", 0.7991, 0.7926, 0.8674], ["O", 0.2437, 0.0733, 0.877], ["O", 0.6737, 0.18, 0.8928], ["O", 0.7394, 0.9467, 0.8515], ["Ta", 0.2218, 0.1801, 0.9236], ["O", 0.0365, 0.9094, 0.7324], ["O", 0.6554, 0.1196, 0.7585], ["O", 0.8228, 0.9887, 0.6566], ["O", 0.9692, 0.9714, 0.4745]]}, "definitions": "The barrier for holes is the channel's valence edge less the insulator's, and that for electrons is the insulator's conduction edge less the channel's. By our own rule, the glass's valence edge passes over one filled level for every 20 anions, which in oxides usually puts it 0.2 to 0.7 eV under the highest, and with nitrogen can put it further. Its conduction edge passes over up to as many empty levels that are spread over fewer than ten atoms.", "run_times": ["r²SCAN and HSE06 on the channel's crystal in our DFT code (8 atoms): 44 s on 16 vCPUs (Intel Xeon).", "melt, quench and vibrations of the glass with PET-MAD, 6 runs (96 atoms): 1,650 to 1,811 s each on 4 vCPUs (AMD EPYC).", "r²SCAN relaxation of the glass in our DFT code, 6 runs (96 atoms): 253 to 549 s each on 16 vCPUs (AMD EPYC, Intel Xeon).", "levels of the glass in our DFT code, once with HSE06 and twice with dielectric-dependent PBE0, 6 runs (96 atoms): 205 to 773 s each on 16 vCPUs (AMD EPYC, Intel Xeon).", "melt and quench of the insulator on the channel with PET-MAD, 10 runs (232 atoms): 1,030 to 1,178 s each on 16 vCPUs (AMD EPYC).", "r²SCAN relaxation of the stack in our DFT code, 10 runs (232 atoms): 278 to 1,105 s each on 16 vCPUs (AMD EPYC, Intel Xeon)."]}